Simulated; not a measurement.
{"stack_from_the_bottom_up": "TiSi(010) | about 3 O atoms per nm² | TiSi(010)", "subject": "The electrical resistance and the adhesion of a join that holds foreign atoms, such as an etch, a precursor or the air leaves, as at the floor of a via in a chip's wiring.", "series": ["Conductors on both sides of about 3 O atoms per nm² (what changes is the conductor)", "O between two crystals of TiSi(010) (what changes is its amount)"], "method": {"structure": "Plane-wave PAW r²SCAN in our DFT code, at 0 K, with a smooth cutoff centred on 540 eV and no spin–orbit coupling. The slab has 114 atoms and 65 Å², with vacuum beyond it and a dipole correction. Its crystals share one plane lattice, at which each bulk was relaxed along the normal. Each lead's outer planes keep that bulk's spacing, and the upper ones move as one block. The rest was relaxed with 14 k-points in the plane and 0.2 eV of Gaussian smearing, without spin.", "search": "The learned potentials PET-MAD-XS and PET-MAD proposed forms, in 1,575 relaxations and short anneals. Those varied each crystal's translation and twin, the foreign atoms' places, those of a compound's unlike atoms, and the number of each lead's atoms at its face (by whole formula units), which come from or go to its bulk. The first, independent searches ended 0.00, 0.03, 0.03 and 0.11 J/m² over PET-MAD's lowest, and others went on from their forms, so a lower one may well exist. r²SCAN relaxed 13 forms, and the lowest that kept both leads' crystals whole is given. The faces, their orientation and the repeat were chosen, and the foreign atoms were kept at the join and from forming a gas's molecules, so their loss wasn't tried.", "resistance": "Landauer transmission at zero bias between two semi-infinite perfect crystals, from plane-wave PAW DFT in our DFT code, in r²SCAN, PBEsol and LAK (the meta-GGA of Lebeda, Aschebrock and Kümmel), all on one structure. The junction's potential comes from a slab of 194 atoms, with about 15 Å or more of each crystal, k-points that span 38 Å or more, a Gaussian smearing of 0.1 eV and no search for lower electronic states. Each crystal's potential comes from a bulk run of its own. The plane waves fade out smoothly around 540 eV in r²SCAN, 510 eV in PBEsol and 570 eV in LAK. The conductance per area, G, is averaged over the electrons' energies at 300 K, with the atoms at rest, and is summed over 1,427 inequivalent k-points in r²SCAN, which the program refined. With G₁ and G₂ the perfect crystals' ballistic conductances, the specific resistance is 1/G − (1/G₁ + 1/G₂)/2, a formula that takes the arriving electrons' directions to be randomised. 1 fΩ m² is 10⁻¹⁵ Ω m².", "adhesion": "The work of separation is the least that was found for a cut at the join, with the foreign atoms free to take any place on either face, so a fast crack may need more. The leads' atoms only relax after each such move, though that can rebuild a face. None comes from or goes to the bulk on parting, so the faces keep any vacancies of the join. The potentials relaxed 804 partings, and r²SCAN their best 6. Those came from two independent searches, whose works differed by 0.01 J/m² (0.4%). They tried other places for the foreign atoms only in cuts that ran among them or within about a plane of the nearest, though then from any depth, and only relaxed the other cuts. Each half keeps the stack's plane lattice, and was shaken and relaxed by r²SCAN, with no other search for reconstructions. The energies are single points with 30 k-points and 0.15 eV of smearing, extrapolated to none, each with a search for lower electronic states, which tries other magnetic orders in r²SCAN only. PBEsol and RPBE use r²SCAN's structures, scaled evenly to their own mean volume of the two leads."}, "checks_and_errors": {"resistance": "This method missed its lab check. On sharp joins of 27 pairs of elemental metals, the main method differed from the resistances measured in cold, mostly sputtered multilayers by a factor of 1.8 on average, with 16 too high, and several off by over threefold. A magnet counted by a quarter of the sum of its two spins' resistances. Without the 4 pairs that mix most in those samples the mean factor was 1.6. Where two pairs' measurements differ by over 75%, it ordered them rightly 83% of the time. Through a layer of h-BN it was many orders of magnitude under the one measurement, whose transferred sheet may not have been in clean contact. We found no usable measurement for a conducting liner, a residue or a compound's join. As a second code, SIESTA with TBtrans repeated 88 of our smaller junctions in PBEsol, on the same structures and by the same formula. Of those, 53 had a liner or residue, and 81 were drawn at random. It gave no result on 2 more. It hadn't finished 2 more. Our DFT code's whole resistance differed from SIESTA's by a median 1.9%, and by at most 17%.", "adhesion": "Works of adhesion missed our lab check, on 12 similar pairs, nearly all with Cu. Clean cells at 0 K differed from the measurements, most of which were made hot, by 99% of their size on average (10 too high).", "our_tests_of_these_stacks": "In 12 stacks, longer leads with refined k-points moved the resistance by under 4%, but by 9% through graphene. In eight, denser k-points moved the work by under 1%. The structure is far less sure. Nearly tied forms have differed twofold in resistance. In ten such joins a repeat of 1.6 to 2 times the area, with nearly the same amount, changed the resistance by a median 11% and by up to 33%. It changed the work by a median 11% and by up to 43%, except that the weakest join's doubled. Those changes include any misses of the searches. In 12 drawn at random, a search of twice the effort from another seed ended over 0.01 J/m² lower twice and higher twice, by up to 0.09 J/m² (about 4% of a typical work). ", "limits": "A join with foreign atoms is in the lowest form that was found with the conductors' faces free to rearrange, and not as a process would leave it. Leads of one conductor are aligned or twinned, so their clean join has no ordinary grain boundary and little or no resistance, whereas two conductors' has its own. The repeat is too small for wide islands. Semilocal functionals can make an oxide or a halide conduct too well."}, "layers_in_r²SCAN": {"lower TiSi": {"crystal": "FeB type", "axes_of_its_indices_A": [6.5, 3.6, 5.0], "surface_cells": 2, "principal_strains_in_the_plane_percent": [0.0, 0.0], "strain_along_the_normal_percent": 0.0}, "O": {"atoms": {"O": 2}, "atoms_per_nm2": 3.1, "range_of_their_heights_A": 2.25}, "upper TiSi": {"crystal": "FeB type", "axes_of_its_indices_A": [6.5, 3.6, 5.0], "surface_cells": 2, "principal_strains_in_the_plane_percent": [0.0, 0.0], "strain_along_the_normal_percent": 0.0, "least_angle_between_its_closest_rows_and_those_of_the_crystal_below_deg": 0}, "the_conductor's_atoms_at_the_join_beyond_two_perfect_faces": 0}, "resistance": {"by_method": {"r²SCAN": {"specific_resistance_fOhm_m2": 2.41, "conductance_per_fOhm_m2": 0.156, "perfect_crystal's_ballistic_conductance_per_fOhm_m2": 0.25, "percent_of_channels_reflected": 37.6, "program's_estimate_of_the_k_sum's_error_in_the_conductance_percent": 0.9}, "PBEsol": {"specific_resistance_fOhm_m2": 2.36, "conductance_per_fOhm_m2": 0.1605, "perfect_crystal's_ballistic_conductance_per_fOhm_m2": 0.259, "percent_of_channels_reflected": 37.9, "program's_estimate_of_the_k_sum's_error_in_the_conductance_percent": 0.9}, "LAK": {"specific_resistance_fOhm_m2": 2.36, "conductance_per_fOhm_m2": 0.1559, "perfect_crystal's_ballistic_conductance_per_fOhm_m2": 0.247, "percent_of_channels_reflected": 36.8, "program's_estimate_of_the_k_sum's_error_in_the_conductance_percent": 0.9}}, "range_across_methods_as_percent_of_their_mean": 2.1, "what_it_adds_to_a_via_of_10_by_10_nm_in_r²SCAN_ohm": 24.1}, "adhesion": {"the weakest cut": {"work_of_separation_J_m2": {"r²SCAN": 2.73, "PBEsol": 3.08, "RPBE": 2.16}, "O_atoms_on_each_half": {"lower": 0, "upper": 2}, "outer_layers_of_each_relaxed_half_ending_at_its_face": {"lower": "4 Si + 4 Ti / 4 Si + 4 Ti / 1 Si", "upper": "4 Si + 4 Ti / 4 Ti + 3 Si + 1 O / 1 O"}, "work_functions_of_the_parted_faces_in_r²SCAN_eV": {"lower half": 4.2, "upper half": 4.31}}}, "the_last_work_in_two_codes_by_r²SCAN_on_the_relaxation's_k_points_J_m2": {"VASP": 2.73, "our DFT code": 2.73}, "other_low_forms": [{"r²SCAN_energy_over_the_given_form_J_m2": 0.07, "r²SCAN_specific_resistance_fOhm_m2": 3.28}, {"r²SCAN_energy_over_the_given_form_J_m2": 0.098, "r²SCAN_specific_resistance_fOhm_m2": 2.69}], "with_copper_for_comparison": {"Cu(111) | about 3 O atoms per nm² | Cu(111)": {"specific_resistance_fOhm_m2": {"r²SCAN": 0.345, "PBEsol": 0.337, "LAK": 0.352}, "work_of_separation_J_m2": {"r²SCAN": 2.54, "PBEsol": 2.65, "RPBE": 1.66}}}, "bonds_and_charges_in_r²SCAN": {"O": {"its_atoms": {"O": {"atoms": 2, "mean_bader_charge_e": -1.53, "mean_hirshfeld_moment_muB": 0.0}}, "their_neighbours": {"O-O": {"shortest_A": 2.25}, "O-Si": {"shortest_A": 1.7, "within_2.12_A": {"for_each_atom": 1.0, "mean_A": 1.7}}, "O-Ti": {"shortest_A": 2.0, "within_2.53_A": {"for_each_atom": 3.0, "mean_A": 2.02}}}, "the_leads'_atoms_within_its_range_of_heights": {"Si": {"atoms": 4, "mean_bader_charge_e": -0.78, "mean_hirshfeld_moment_muB": 0.0}, "Ti": {"atoms": 4, "mean_bader_charge_e": 1.33, "mean_hirshfeld_moment_muB": 0.0}}, "the_leads'_atoms_that_it_touches_beyond_that_range": {"Ti": {"atoms": 4, "mean_bader_charge_e": 1.38, "mean_hirshfeld_moment_muB": 0.0}}}, "the leads' deeper relaxed planes": {"lower TiSi": {"Si": {"atoms": 12, "mean_bader_charge_e": -1.24, "mean_hirshfeld_moment_muB": 0.0}, "Ti": {"atoms": 10, "mean_bader_charge_e": 1.26, "mean_hirshfeld_moment_muB": 0.0}}, "upper TiSi": {"Ti": {"atoms": 12, "mean_bader_charge_e": 1.26, "mean_hirshfeld_moment_muB": 0.0}, "Si": {"atoms": 12, "mean_bader_charge_e": -1.25, "mean_hirshfeld_moment_muB": 0.0}}}, "net_bader_charge_e_per_nm2": {"O": -4.7}}, "notes": ["From the bottom up, the repeat's layers of atoms around the O are 4 Si + 4 Ti / 4 Si + 4 Ti / 1 O / 4 Si + 4 Ti / 1 O / 4 Si + 4 Ti / 4 Si + 4 Ti, with 1.8, 0.8, 1.1, 1.1, 0.8 and 1.8 Å between their mean heights. The plane there that the fewest bonds between the leads' atoms cross has 95% as many as in the lower crystal, counting a bond as fading from 2.64 to 2.95 Å.", "On parting, 1 Si of the leads moved by over 1 Å (up to 2.5), and the work includes whatever that rebuilding gains.", "r²SCAN found moments of up to 0.4 μB in the stack, 0.4 μB in the lower half and 0.4 μB in the upper half, counting the slab's far faces. The other methods' single points lost them, so those moments may be an artefact of r²SCAN."], "structure": {"about": "The relaxed slab. Its first 24 atoms and its next 24 are perfect crystal, which the lower and the upper lead continue.", "cell_A": [[8.1992, 0.0, 0.0], [2.1266, 7.9186, 0.0], [0.0, 0.0, 38.0]], "atoms_A": [["Si", 1.396, 1.174, 10.131], ["Si", 6.559, 5.133, 10.131], ["Si", 6.375, 0.028, 10.131], ["Si", 3.339, 3.987, 10.131], ["Ti", 4.41, 6.526, 10.131], ["Ti", 7.446, 2.566, 10.131], ["Ti", 9.289, 5.51, 10.131], ["Ti", 4.126, 1.55, 10.131], ["Si", 7.892, 4.336, 8.316], ["Si", 2.729, 0.376, 8.316], ["Si", 2.914, 5.482, 8.316], ["Si", 5.95, 1.522, 8.316], ["Ti", 7.005, 6.903, 8.316], ["Ti", 1.843, 2.943, 8.316], ["Ti", 0.0, 0.0, 8.316], ["Ti", 5.163, 3.959, 8.316], ["Si", 1.396, 1.174, 6.5], ["Si", 6.559, 5.133, 6.5], ["Si", 6.375, 0.028, 6.5], ["Si", 3.339, 3.987, 6.5], ["Ti", 4.41, 6.526, 6.5], ["Ti", 7.446, 2.566, 6.5], ["Ti", 9.289, 5.51, 6.5], ["Ti", 4.126, 1.55, 6.5], ["Ti", 0.0, 0.0, 26.688], ["Ti", 5.162, 3.959, 26.688], ["Ti", 7.005, 6.903, 26.688], ["Ti", 1.842, 2.943, 26.688], ["Si", 2.913, 5.482, 26.688], ["Si", 5.95, 1.522, 26.688], ["Si", 7.892, 4.336, 26.688], ["Si", 2.729, 0.376, 26.688], ["Ti", 9.288, 5.51, 28.504], ["Ti", 4.125, 1.55, 28.504], ["Ti", 4.409, 6.526, 28.504], ["Ti", 7.446, 2.566, 28.504], ["Si", 6.374, 0.028, 28.504], ["Si", 3.338, 3.987, 28.504], ["Si", 1.396, 1.174, 28.504], ["Si", 6.559, 5.133, 28.504], ["Ti", 0.0, 0.0, 30.319], ["Ti", 5.162, 3.959, 30.319], ["Ti", 7.005, 6.903, 30.319], ["Ti", 1.842, 2.943, 30.319], ["Si", 2.913, 5.482, 30.319], ["Si", 5.95, 1.522, 30.319], ["Si", 7.892, 4.336, 30.319], ["Si", 2.729, 0.376, 30.319], ["Si", 1.647, 1.029, 17.5], ["Si", 6.555, 5.155, 17.502], ["Si", 6.329, 0.019, 17.502], ["Si", 3.308, 3.978, 17.502], ["Ti", 4.404, 6.537, 17.503], ["Ti", 7.34, 2.559, 17.503], ["Ti", 9.296, 5.513, 17.503], ["Ti", 4.109, 1.545, 17.503], ["Si", 7.867, 4.375, 15.629], ["Si", 2.847, 0.302, 15.569], ["Si", 2.935, 5.472, 15.642], ["Si", 5.879, 1.489, 15.606], ["Ti", 7.052, 6.87, 15.62], ["Ti", 1.905, 2.998, 15.539], ["Ti", 10.283, 7.887, 15.598], ["Ti", 5.156, 3.966, 15.639], ["Si", 1.41, 1.163, 13.737], ["Si", 6.555, 5.134, 13.782], ["Si", 6.364, 0.029, 13.773], ["Si", 3.381, 4.018, 13.755], ["Ti", 4.404, 6.52, 13.769], ["Ti", 7.411, 2.568, 13.745], ["Ti", 9.304, 5.5, 13.792], ["Ti", 4.119, 1.569, 13.751], ["Si", 7.895, 4.34, 11.958], ["Si", 2.728, 0.371, 11.947], ["Si", 2.914, 5.483, 11.947], ["Si", 5.946, 1.511, 11.945], ["Ti", 7.004, 6.899, 11.954], ["Ti", 1.85, 2.953, 11.954], ["Ti", -0.006, -0.006, 11.954], ["Ti", 5.177, 3.956, 11.947], ["Ti", 10.284, 7.887, 19.405], ["Ti", 5.156, 3.965, 19.363], ["Ti", 7.052, 6.871, 19.381], ["Ti", 1.905, 2.997, 19.464], ["Si", 2.935, 5.471, 19.362], ["Si", 5.88, 1.488, 19.397], ["Si", 7.867, 4.375, 19.374], ["Si", 2.846, 0.303, 19.433], ["Ti", 9.304, 5.499, 21.21], ["Ti", 4.119, 1.568, 21.25], ["Ti", 4.403, 6.521, 21.233], ["Ti", 7.41, 2.568, 21.256], ["Si", 6.364, 0.028, 21.231], ["Si", 3.381, 4.018, 21.249], ["Si", 1.407, 1.164, 21.267], ["Si", 6.553, 5.134, 21.221], ["Ti", -0.008, -0.002, 23.057], ["Ti", 5.176, 3.96, 23.062], ["Ti", 7.006, 6.897, 23.054], ["Ti", 1.853, 2.951, 23.057], ["Si", 2.913, 5.487, 23.057], ["Si", 5.942, 1.514, 23.059], ["Si", 7.897, 4.337, 23.044], ["Si", 2.728, 0.37, 23.057], ["Ti", 9.286, 5.512, 24.863], ["Ti", 4.12, 1.554, 24.869], ["Ti", 4.414, 6.523, 24.868], ["Ti", 7.448, 2.563, 24.863], ["Si", 6.37, 0.029, 24.871], ["Si", 3.341, 3.994, 24.872], ["Si", 1.397, 1.173, 24.871], ["Si", 6.567, 5.132, 24.869], ["O", 0.592, 1.737, 16.373], ["O", 0.594, 1.737, 18.627]]}, "run_times": ["r²SCAN relaxation of a bulk crystal, in our DFT code (8 atoms): 23 s on 16 vCPUs (Intel Xeon).", "r²SCAN relaxation of the bulk crystals on their common plane lattice, in our DFT code (8 atoms): 83 s on 16 vCPUs (Intel Xeon).", "search for the stack's forms with the learned potentials PET-MAD-XS and PET-MAD, 7 runs (112 to 114 atoms): 954 to 1,981 s each on 16 vCPUs (AMD EPYC, Intel Xeon).", "r²SCAN relaxation of the stack, in our DFT code, 13 runs (112 to 116 atoms): 335 to 2,461 s each on 16 vCPUs (AMD EPYC, Intel Xeon).", "r²SCAN single point of a strained bulk crystal, in our DFT code (8 atoms): 80 s on 16 vCPUs (Intel Xeon).", "r²SCAN single point, in our DFT code, 3 runs (114 atoms): 1,672 to 4,176 s each on 32 vCPUs (Intel Xeon).", "search for the weakest cut with the learned potentials PET-MAD-XS and PET-MAD, 2 runs (114 atoms): 197 to 241 s each on 16 vCPUs (AMD EPYC).", "r²SCAN relaxation of one of the parted halves, in our DFT code, 12 runs (49 to 65 atoms): 65 to 197 s each on 16 vCPUs (AMD EPYC, Intel Xeon).", "r²SCAN single point, in our DFT code, 2 runs (49 to 65 atoms): 1,412 to 3,965 s each on 16 vCPUs (Intel Xeon).", "PBEsol relaxation of a bulk crystal, in our DFT code (8 atoms): 37 s on 16 vCPUs (AMD EPYC).", "PBEsol single point, in our DFT code, 2 runs (49 to 65 atoms): 540 to 673 s each on 16 vCPUs (Intel Xeon).", "RPBE relaxation of a bulk crystal, in our DFT code (8 atoms): 54 s on 16 vCPUs (Intel Xeon).", "RPBE single point, in our DFT code, 2 runs (49 to 65 atoms): 285 to 307 s each on 16 vCPUs (AMD EPYC, Intel Xeon).", "PBEsol single point, in our DFT code (114 atoms): 21 s on one H100.", "RPBE single point, in our DFT code (114 atoms): 27 s on one H100.", "r²SCAN transmission in our DFT code, 6 runs (194 atoms): 85 to 921 s each on one H100.", "PBEsol transmission in our DFT code, 2 runs (194 atoms): 83 to 781 s each on one H100.", "LAK transmission in our DFT code, 2 runs (194 atoms): 124 to 975 s each on one H100."]}